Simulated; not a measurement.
{"step": "RhH(PF3)* → Rh(PF3)* + H*", "face": "Rh(111)", "about": "Part of a network of reactions for the thermal atomic layer deposition of Rh on itself. The slab was cut from the crystal at rev-vdW-DF2's lattice (a = 3.811 Å), and is 6.6 Å thick, with its lowest 50% of atoms held. In rev-vdW-DF2's tests of this slab with Cl, CO and an adatom, a finer k-mesh than the energies' moved an energy of adsorption by up to 0.01 eV (0.6%), a wider cell (where the site was the same) by 0.04 eV (2.1%), and more held layers by 0.06 eV (3.0%), where the percentages are of those energies' mean size. The clean slab has no moment in rev-vdW-DF2, but r²SCAN+rVV10 has a magnetic state that is 3 meV an atom lower, which isn't used.", "method": "Plane-wave PAW DFT in our DFT code. rev-vdW-DF2 made the structures and vibrations, from starts that learned potentials proposed, and r²SCAN+rVV10, optB88-vdW and RPBE are single points on those structures. optB88-vdW is close kin to rev-vdW-DF2, so their agreement shows little, and RPBE has no dispersion, so it binds large fragments too weakly. A star marks what is adsorbed. Each fragment is alone in its cell on a clean face, where a film that grows is crowded and rough. Energies are electronic, with no zero-point energy unless they say so. The slab is Rh64, with its lowest 32 atoms held, in a cell of 1.01 nm² by 25 Å, with a dipole correction. Its k-mesh is 2×2 shifted for structures and 3×3 shifted for energies, which are extrapolated from a Gaussian smearing of 0.2 eV. Each energy had a search for lower electronic states. rev-vdW-DF2's also tested for a magnet, and the other methods have spin only where it found one. Wavenumbers are with the slab held still, so by the reduced mass the stretch of a bond to one of its atoms is too low, by up to about half where that atom is much the lighter. Reactants and products are each at their lowest found, and apart, from runs that aren't among those timed here. Atoms count as bonded within 1.22 times the sum of their covalent radii plus 0.1 Å, and hollows of different stacking aren't told apart.", "search": "The learned potential PET-MAD began 18 scans and 40 guesses with the bonds half made, and refined the lowest, which it also tried at 24 other places. Another learned potential climbed from 32 copies of the lowest tops. DFT tried 4 of the lowest paths, and a lower one may exist. Moves between sites and conformers are taken to be faster than the step. One calculator jumped between all these structures, which is the likely cause of any warning on its trajectory's energy.", "known_errors": ["Against 15 barriers of small molecules on Ru, Rh, Ir and NiAl, derived from measurements (three are those of functionals that match molecular beams, one of them RPBE), the mean absolute error was 0.41 eV (46% of the mean size) in rev-vdW-DF2, 0.50 (55%) in r²SCAN+rVV10, 0.35 (39%) in optB88-vdW and 0.16 (18%) in RPBE. On average rev-vdW-DF2 put the 7 from the gas 0.56 eV (77%) too low, the 5 splittings on the surface 0.29 eV (31%) too low and the 3 recombinations 0.28 eV (22%) too high. In rev-vdW-DF2, 29 differences between them of over 0.2 eV (0.87 on average) were 58% off, and 86% had the right sign. So rev-vdW-DF2 missed our pass mark (0.2 eV and 25%, with differences under 50% off and 85% right in sign). RPBE met it. Trends between faces are barely tested. No measured case had a halogen, a precursor or a large ligand, or was on Mo or a silicide.", "In all 26 whole reactions that were checked against tabulated enthalpies (of metal halides, carbonyls and RuO₄), all four methods put the way from the gaseous precursor to the film too far uphill, by a mean 1.6 to 1.9 eV a molecule (47% to 57% of the mean size). Their spread doesn't show this error, and how it's shared among the steps is unknown.", "A random 162 steps were searched again on PET-MAD alone, about three times as hard and from another seed. In rev-vdW-DF2 its top was over 0.1 eV lower (about 14% of a typical barrier) in 24, and that much higher in 11. Only 10 of the lower ones were converged saddles that lead to the products, and those were at most 0.5 eV lower.", "As a test of the program alone, VASP made r²SCAN+rVV10 single points on the same structures for 1099 steps of smaller fragments without spin. Its barriers differed from our DFT code's by a mean 0.004 eV (0.6% of their mean size), and by at most 0.03."], "outcome": "The top is a saddle that was converged on DFT's forces, with a negative curvature along its mode. DFT relaxations from its two sides gave the structures before and after it. Those could stop at 0.05 eV/Å, so either may be a shelf and no true minimum.", "top_above_the_reactants_eV": {"rev-vdW-DF2": 0.22, "r²SCAN+rVV10": 0.37, "optB88-vdW": 0.22, "RPBE": -0.02, "range": "0.39 eV, 188% of their mean size (0.15 eV without RPBE)"}, "reaction_energy_eV": {"rev-vdW-DF2": 0.19, "r²SCAN+rVV10": 0.33, "optB88-vdW": 0.19, "RPBE": -0.04, "range": "0.37 eV, 197% of their mean size (0.14 eV without RPBE)", "signs": "differ, but only by RPBE's"}, "rates": {"about": "By transition-state theory, at kT/h over the highest in free energy of the top and the two sides, with no tunnelling, diffusion or count of equivalent paths. Where two fragments meet, a constant is per site, and is to be multiplied by both coverages. The adsorbate's atoms vibrate harmonically on a rigid slab, with imaginary modes and those under 50 cm⁻¹ raised to that, which understates the entropy of what is loosely bound.", "°C": [200, 300, 400], "forward": {"rev-vdW-DF2_zero_point_change_to_the_top_eV": -0.06, "rev-vdW-DF2_prefactor_over_the_top_at_300_°C_per_s": "1.7e+13", "log10_rate_constant_per_s": {"rev-vdW-DF2": [11.4, 11.8, 12.1], "r²SCAN+rVV10": [9.9, 10.5, 11.0], "optB88-vdW": [11.3, 11.7, 12.0], "RPBE": [13.0, 13.1, 13.1], "range": [3.1, 2.6, 2.1], "range_without_RPBE": [1.5, 1.3, 1.1]}}, "backward": {"rev-vdW-DF2_zero_point_change_to_the_top_eV": -0.04, "rev-vdW-DF2_prefactor_over_the_top_at_300_°C_per_s": "1.1e+13", "log10_rate_constant_per_s": {"rev-vdW-DF2": [13.0, 13.1, 13.1], "r²SCAN+rVV10": [13.0, 13.0, 13.1], "optB88-vdW": [13.0, 13.1, 13.1], "RPBE": [12.2, 12.4, 12.5], "range": [0.8, 0.7, 0.6], "range_without_RPBE": [0.0, 0.1, 0.0]}}}, "in_rev-vdW-DF2": {"apart": {"RhH(PF3)*": "Rh to 3 Rh; P to 1 Rh; H to 1 Rh", "Rh(PF3)*": "Rh to 3 Rh", "H*": "H to 3 Rh"}, "along_the_path": {"before": {"eV_against_the_top_on_the_structures_mesh": -0.01, "parting_Rh1–H6_Å": 2.01, "bonded": "Rh to 3 Rh; H to 2 Rh"}, "top": {"eV_against_the_top_on_the_structures_mesh": 0.0, "parting_Rh1–H6_Å": 2.3, "bonded": "Rh to 3 Rh; H to 2 Rh"}, "after": {"eV_against_the_top_on_the_structures_mesh": -0.06, "parting_Rh1–H6_Å": 2.94, "bonded": "Rh to 3 Rh; H to 3 Rh"}}, "at_the_top": {"bonds_to_the_slab_Å": {"Rh1–Rh(s)": [2.53, 2.59, 2.62], "H6–Rh(s)": [1.74, 1.89]}, "own_bonds_Å": {"Rh1–P3": 2.14, "F2–P3": 1.58, "P3–F4": 1.59, "P3–F5": 1.58}, "bader_charge_e": -0.15, "bader_charges_e": {"Rh1": -0.01, "F2": -0.8, "P3": 2.41, "F4": -0.79, "F5": -0.8, "H6": -0.15}, "work_function_eV": {"clean": 5.43, "with_it": 5.49}, "d_band_centre_of_the_bonded_atoms_when_clean_eV": -1.77, "largest_move_of_a_slab_atom_Å": 0.06, "wavenumbers_cm-1": "297i 14 30 41 69 79 139 193 194 268 342 345 493 619 800 807 814 1288", "structure_Å": "Rh1 0.00 0.00 2.08; F2 1.83 -2.42 3.24; P3 1.50 -0.87 3.33; F4 1.29 -0.80 4.90; F5 2.99 -0.35 3.30; H6 -0.98 1.89 1.21; Rh(s) -0.08 -1.61 0.05; Rh(s) -1.46 0.72 0.02; Rh(s) 1.31 0.71 0.03; Rh(s) -0.07 3.07 0.06"}}, "notes_on_the_results": {"doubts": ["RhH(PF3)* has a ligand that touches its Rh only by another atom than the usual P, which is 3.36 Å away."]}, "run_times": ["a search for a fragment's poses with the learned potential PET-MAD (70 atoms): 578 s on 16 vCPUs (AMD EPYC).", "a search for a step's saddles with the learned potential PET-MAD (70 atoms): 616 s on 16 vCPUs (AMD EPYC).", "rev-vdW-DF2 search for a saddle and its ends in our DFT code, with the learned potential PET-MAD choosing the steps, 2 runs (70 atoms): 437 to 749 s each on 16 vCPUs (AMD EPYC).", "rev-vdW-DF2 relaxation of a slab in our DFT code (64 atoms): 27 s on 16 vCPUs (AMD EPYC).", "rev-vdW-DF2 single point on a slab in our DFT code, with a search for lower electronic states, 3 runs (64 to 70 atoms): 18 to 453 s each on 16 vCPUs (AMD EPYC).", "r²SCAN+rVV10 single point on a slab in our DFT code, with a search for lower electronic states, 2 runs (64 to 70 atoms): 101 to 204 s each on 16 vCPUs (AMD EPYC).", "optB88-vdW single point on a slab in our DFT code, with a search for lower electronic states, 2 runs (64 to 70 atoms): 40 to 63 s each on 16 vCPUs (AMD EPYC).", "RPBE single point on a slab in our DFT code, with a search for lower electronic states, 2 runs (64 to 70 atoms): 29 to 62 s each on 16 vCPUs (AMD EPYC).", "searches for saddles and their ends with a learned potential, and not DFT (70 atoms): 23 s on one shared H100.", "rev-vdW-DF2 force constants of an adsorbate by finite differences in our DFT code (70 atoms): 809 s on 16 vCPUs (AMD EPYC)."]}